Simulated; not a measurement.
{"formula": "CdRuTeO6", "space_group": "P-31c", "property": "magnetic ordering temperature, exchange couplings and magnons", "method": {"name": "r²SCAN fit to collinear orders' energies, with a classical Monte Carlo", "program": "The DFT code and UppASD 6.0.2", "known_error": "On insulators in our tests, it came within a quarter of the measured ordering temperature for 8 of 17, and was mostly too high."}, "notes": ["These values belong to the calculated collinear order, which may well not be the real one, and another order would have others.", "The couplings are from the energies of collinear orders, with the relaxed crystal held. 9 runs were made, in cells of up to 36 atoms. The k-meshes have 48 to 54 points. The order's distortion, which is averaged out of the structure, is left out of these runs too. It lowers the calculated order, so the model can understate that order's stability and its ordering temperature.", "The Curie–Weiss temperature is much rougher than an ordering temperature, and can have the wrong sign where couplings compete.", "With the same couplings, quantum spins S would have mean-field and Curie–Weiss temperatures (S + 1)/S times as large as these classical ones.", "The values leave out spin–orbit coupling.", "The remaining notes are on the crystal's structure and ground state.", "The magnetic orders were compared without spin–orbit coupling, which is strong on Ru, and can change which is lowest.", "r²SCAN can choose the wrong magnetic order, or give one to a crystal that really has none."], "caution": "Some of these results are doubtful; see the notes after them.", "structure": {"cell": {"a": 5.208, "c": 9.578}, "sites": [["Cd", "2b", 0, 0, 0], ["Ru", "2c", "1/3", "2/3", 0.25], ["Te", "2d", "2/3", "1/3", 0.25], ["O", "12i", 0.0054, 0.3674, 0.6394]], "relaxed_in": "r²SCAN", "starting_structure": "a calculated one from the Alexandria database"}, "values": {"neel_temperature_K": null}, "ground_state": {"method": "r²SCAN", "program": "dft", "energy_above_hull_meV_per_atom": 14, "magnetic_order": "antiferromagnetic"}, "notes_on_the_results": {"notes": ["Those differ slightly, which adds to the error of any difference between the runs, and can by itself fail a check.", "The fit is too poor for any of the figures below to be given as a value. Such a misfit comes from couplings of more than two spins, from orbitals that are filled differently in different orders, or from longer couplings than could be fitted.", "They are fitted to E = −Σ J e·e over pairs of unit vectors, so a positive J favours parallel spins. There are 3 couplings, out to 7.7 Å, which take in those of longer bonds. The fit misses the energies by 8.3 meV per spin, where those energies span 79 meV per spin. The spins are Ru 2.0 μB, by the orders' net moments.", "The chief couplings in meV, each with the first atom's number of such neighbours and how their spins lie: Ru–Ru +11.1 (6 at 5.21 Å, parallel), +6.1 (6 at 5.65 Å, opposed), −5.2 (6 at 7.69 Å, opposed).", "All of one atom's couplings add up to: Ru +61.1 meV. In such a sum each counts as positive where it favours this order. In the model, parallel spins lie 5.3 meV per spin below this order, with the structure held.", "Cooled in UppASD, the model ends in another collinear order, 5.3 meV per spin below this order. That gain is 14.9% of the cooled state's energy. In that state the Ru–Ru pairs at 5.65 Å that are opposed in this order have a mean cosine of +1.00, and the Ru–Ru pairs at 7.69 Å that are opposed in this order have a mean cosine of +1.00. The gain is under twice what the fit misses its own energies by, so it doesn't show which state is really lower.", "In a classical Monte Carlo (UppASD) the cooled state orders at 170 K, against 277 K in mean field. That state isn't the collinear order that was calculated. The Curie–Weiss temperature is +277 K for these classical spins.", "The remaining notes are on the crystal's structure and ground state.", "A distortion to a lower symmetry strains the crystal by up to 1.1% and shifts atoms by up to 0.04 Å, which is averaged out in the structure that is given.", "Without a U, the gap in r²SCAN of a compound with moments on an open d shell can be several times too narrow."]}, "run_times": {"this_property": ["r²SCAN single point, 7 runs (36 atoms, spin-polarised): from 13 s to 44 s (both of those: 48 k-points) on 16 vCPUs (Intel Xeon), summing to 3.7 min.", "r²SCAN single point, 2 runs (36 atoms, 54 k-points, spin-polarised): 50 s to 2.1 min each on 16 vCPUs (Intel Xeon).", "UppASD, classical Heisenberg Monte Carlo temperature scan with the model's ground state (4 spins and 36 couplings per cell, supercells of some thousands of spins): 32 s on 16 vCPUs (AMD EPYC).", "Together these used 1.9 vCPU-hours."]}}